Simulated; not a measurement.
{"formula": "Y2Mo4O15", "space_group": "P2_1/c", "property": "the gap and the moments in HISS, a hybrid with two range separations", "method": {"name": "a middle-range hybrid, starting from the crystal as relaxed in r²SCAN", "program": "dft", "run_in": "HISS", "in_general": "HISS has exact exchange only at middle range (Lucero et al., 2012). Spin–orbit coupling and zero-point motion are left out. Allowing for those, in our tests it usually beat HSE06 in main-group semiconductors above 1.5 eV (tetrahedral ones mostly within 0.3), copper and silver halides, and wide-gap ionic crystals, though there it stays too narrow. Narrower gaps were too wide, and transition-metal oxides' by up to 3 eV. The DFT code gives the levels and the moments, and our own scripts find the band edges among them.", "caveats": ["The authors of HISS fitted its three parameters partly to the band gaps of a small set of solids, and this crystal may have been among them."]}, "notes": ["The DFT code calculated the crystal as relaxed in r²SCAN, with no atom moved, in HISS, which has exact exchange only at middle range, on PBE: at most 36%, where two electrons are 0.8 Å apart, and none where they meet or are far apart."], "values": {"band_gap_by_HISS_in_eV": 5.5, "excess_of_the_least_direct_gap_over_the_band_gap_by_HISS_in_eV": 0.06}, "structure": {"cell": {"a": 6.818, "b": 9.605, "c": 10.587, "beta": 105.27}, "sites": [["Y", "4e", 0.2892, 0.0231, 0.7246], ["Mo", "4e", 0.1196, 0.0962, 0.1551], ["Mo", "4e", 0.4195, 0.7435, 0.9893], ["O", "2a", 0, 0, 0], ["O", "4e", 0.0523, 0.0292, 0.2914], ["O", "4e", 0.1108, 0.2227, 0.6461], ["O", "4e", 0.2557, 0.6352, 0.3843], ["O", "4e", 0.2814, 0.6529, 0.0821], ["O", "4e", 0.3767, 0.0567, 0.1812], ["O", "4e", 0.3802, 0.168, 0.9006], ["O", "4e", 0.4791, 0.1266, 0.6039]], "relaxed_in": "r²SCAN", "starting_structure": "a measured one from the Crystallography Open Database"}, "notes_on_the_results": {"notes": ["Band gap (HISS): 5.50 eV, indirect, from the zone-boundary point k = (0.5, 0, 0) to Γ. The least direct gap is 5.56 eV, at the zone-boundary point k = (0.5, 0, 0). r²SCAN's own gap is 3.76 eV, and its least direct gap is 3.82 eV. Here k is in the reciprocal axes of the conventional cell."]}, "run_times": {"this_calculation": ["HISS single point with band energies (42 atoms, 12 k-points, bands at 7 k-points): 6.5 min on 32 vCPUs (Intel Xeon)."]}}